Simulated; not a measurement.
{"formula": "ZnC4N2H4I2", "space_group": "P2_1/m", "property": "relaxed structure and formation energy", "method": {"name": "r²SCAN+rVV10", "program": "dft", "known_error": "On molecular and organic crystals with hydrogen in our tests, none with a Hubbard U, it put 14 formation energies 0.1 eV per atom below their measured enthalpies, and made volumes 5% too small, on average. Its competing phases and elements may have used one too. Put on one zero, their energies agreed within 0.13 meV per atom in nine of ten, but about one magnetic run in fifty ended in another state."}, "notes": ["The values with spin–orbit coupling rest on a further run, with no atom moved. All the others leave it out.", "The hull is built from a list of measured and predicted phases of these elements, in the same method. Most of those were relaxed by a learned potential and then loosely by DFT, which in a few left the potential's cell as it was.", "The formation energy leaves out zero-point energy, which matters with so much hydrogen.", "An organic compound can lie far above the hull and still keep, since its bonds change only over high barriers.", "A label such as C1 counts that element's sites, in the structure's order.", "The formation energy is relative to hcp Zn, graphite, N₂ molecules, H₂ molecules and solid I₂.", "Our list of phases has no other structure of this formula, so none was compared.", "The gap in r²SCAN+rVV10 is typically 20 to 30% too narrow, by our tests.", "With spin–orbit coupling a gap in r²SCAN+rVV10 is usually too narrow, so it needn't be nearer the real one than the gap without."], "values": {"formation_energy_eV_per_atom": -0.163, "energy_above_hull_meV_per_atom": 201, "cohesive_energy_eV_per_atom": 4.34, "band_gap_eV": 1.95, "gap_is_direct": true, "least_direct_gap_eV": 1.95, "density_g_per_cm3": 3.11, "volume_Å3_per_atom": 16.4, "magnetic_order": "none", "formation_energy_with_spin_orbit_eV_per_atom": -0.159, "band_gap_with_spin_orbit_eV": 1.81, "least_direct_gap_with_spin_orbit_eV": 1.82, "dimensions_of_bonding": 1, "is_polar": false, "nearest_neighbours_Å": {"C–H": 1.08, "C–N": 1.34, "Zn–N": 2.07, "Zn–I": 2.52}, "neighbours": {"Zn": "2 N at 2.07 Å (94° apart) and 2 I at 2.52 and 2.53 Å [ZnN₂I₂ tetrahedron, angles 94 to 120°]", "C1 and C2": "1 H at 1.08 Å, 1 N at 1.34 Å and 1 C at 1.39 Å (N–C–C 121°)", "N": "2 C at 1.34 Å (118° apart) and 1 Zn at 2.07 Å", "H1 and H2": "1 C at 1.08 Å", "I1 and I2": "1 Zn at 2.52 to 2.53 Å"}, "lowest_mixture_of_other_formulas": [{"formula": "Zn(NH3)2I2", "space_group": "Fmm2", "share_of_atoms": 0.564, "formation_energy_eV_per_atom": -0.549, "structure_is_from": "our own calculations"}, {"formula": "C", "share_of_atoms": 0.308}, {"formula": "ZnI2", "space_group": "I4_1/acd", "share_of_atoms": 0.077, "formation_energy_eV_per_atom": -0.673, "structure_is_from": "the Materials Project"}, {"formula": "N2", "space_group": "P4_2/mnm", "share_of_atoms": 0.051, "formation_energy_eV_per_atom": -0.047, "structure_is_from": "the Materials Project"}], "energy_above_that_mixture_meV_per_atom": 201}, "measured": ["Measured at 170 K: a = 6.311 Å, b = 9.898 Å, c = 7.438 Å and β = 109.87° (Bhosekar et al., Inorganic Chemistry, 2006; COD 4350274). The relaxed volume is 2.4% smaller. In the measured cell, the relaxed fractional coordinates put every atom but H within 0.04 Å of its measured place, and every H within 0.16 Å. A measured place of H is often rough, above all where it was found with X-rays, which hardly see H and put it too near the atom that it is bonded to.", "Measured: volume 16.81 Å³/atom (170 K, diffraction)."], "structure": {"cell": {"a": 6.286, "b": 9.762, "c": 7.397, "beta": 110.07}, "sites": [["Zn", "2e", 0.1392, 0.25, 0.0526], ["C", "4f", 0.3063, 0.029, 0.8572], ["C", "4f", 0.4577, 0.566, 0.8325], ["N", "4f", 0.3498, 0.0947, 0.0244], ["H", "4f", 0.1493, 0.0528, 0.7424], ["H", "4f", 0.4248, 0.618, 0.696], ["I", "2e", 0.1324, 0.25, 0.3921], ["I", "2e", 0.7722, 0.25, 0.7707]], "relaxed_in": "r²SCAN+rVV10", "before_relaxation": {"source": "a measured one from the Crystallography Open Database", "space_group": "P2_1/m", "cell": {"a": 6.311, "b": 9.898, "c": 7.438, "beta": 109.87}, "sites": [["Zn", "2e", 0.141, 0.25, 0.0527], ["C", "4f", 0.3093, 0.0315, 0.8576], ["C", "4f", 0.4589, 0.5642, 0.8331], ["N", "4f", 0.3511, 0.0957, 0.0231], ["H", "4f", 0.1751, 0.0512, 0.7544], ["H", "4f", 0.4262, 0.6079, 0.713], ["I", "2e", 0.1373, 0.25, 0.3903], ["I", "2e", 0.7778, 0.25, 0.7727]]}}, "notes_on_the_results": {"notes": ["DFT reaches this structure both by itself and after a learned potential has taken the relaxation's first steps. No distortion of lower symmetry was looked for, except any that an order of spins or orbitals brings, so the crystal may be unstable against one.", "The strongest bonds, judged by their lengths, form chains, and the shortest contact between those is H–I at 3.20 Å. Between atoms other than H it is C–I at 3.78 Å.", "The relaxed crystal is itself among the listed phases, and the Materials Project or the COD lists a sample in its space group.", "No moments survive from a start with parallel spins.", "The band gap is direct, at the zone-boundary point k = (0.5, 0, −0.5). Here k is in the reciprocal axes of the conventional cell."]}, "run_times": {"relaxation_and_ground_state": ["The learned potential PET-MAD, first guess at the structure, which DFT may not use (26 atoms): 17 s on 4 vCPUs (AMD EPYC).", "r²SCAN+rVV10 single point, 2 runs (26 atoms, spin-polarised): 10 s (20 k-points) and 11 s (24 k-points) on 16 vCPUs (AMD EPYC).", "r²SCAN+rVV10 single point (26 atoms, 20 k-points): 15 s on 4 vCPUs (AMD EPYC).", "r²SCAN+rVV10 relaxation, 4 runs (26 atoms): from 10 s (20 k-points, 4 steps) to 17 s (108 k-points, 2 steps) on 16 vCPUs (AMD EPYC), summing to 55 s.", "r²SCAN+rVV10 single point with band energies, 2 runs (26 atoms, 24 k-points): 7 s (bands at 5 k-points) and 17 s (bands at 88 k-points) on 16 vCPUs (AMD EPYC).", "r²SCAN+rVV10+SOC single point with band energies, 2 runs (26 atoms, 20 k-points): 28 s (with a search for the band edges over many further k-points) and 29 s (bands at 12 k-points) on 16 vCPUs (AMD EPYC).", "Together these used 44 vCPU-minutes."]}}